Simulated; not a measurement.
{"formula": "Y3Ir2Si", "space_group": "Pnma", "property": "relaxed structure and formation energy", "method": {"name": "r²SCAN", "program": "our DFT code", "known_error": "On alloys and other crystals with few anions or none in our tests, it missed measured formation enthalpies by 0.05 eV per atom and volumes by 1.5% on average. Its competing phases and elements may have used any of our builds. Put on one zero, their energies agreed within 0.13 meV per atom in nine of ten, but about one magnetic run in fifty ended in another state."}, "notes": ["A learned potential took the relaxation's first steps, and DFT finished it. No distortion of lower symmetry was looked for, except any that an order of spins or orbitals brings, so the crystal may be unstable against one.", "The values with spin–orbit coupling rest on a further run, with no atom moved. All the others leave it out. In our tests on six compounds, our DFT code and VASP differed by 0.01 eV per atom on average in the coupling's effect on the formation energy.", "The hull is built from a list of measured and predicted phases of these elements, in the same method. Most of those were relaxed by a learned potential and then loosely by DFT, which in a few left the potential's cell as it was.", "In our tests the cohesive energies of 22 transition metals missed by 0.4 eV per atom on average, and a compound carries its elements' errors in proportion.", "The states at the Fermi level are averaged over about 0.1 eV.", "A label such as Y1 counts that element's sites, in the structure's order.", "The formation energy is relative to hcp Y (ferromagnetic in r²SCAN, unlike the real metal; the moments lower that metal by about 40 meV per Y atom), fcc Ir and diamond Si.", "Our list of phases has no other structure of this formula, so none was compared."], "structure": {"cell": {"a": 11.443, "b": 3.914, "c": 12.031}, "sites": [["Y", "4c", 0.0599, 0.25, 0.1151], ["Y", "4c", 0.1947, 0.25, 0.8067], ["Y", "4c", 0.3731, 0.25, 0.0548], ["Ir", "4c", 0.303, 0.25, 0.4773], ["Ir", "4c", 0.4763, 0.25, 0.8135], ["Si", "4c", 0.1238, 0.25, 0.3602]], "relaxed_in": "r²SCAN", "before_relaxation": {"source": "a calculated one from the Alexandria database", "space_group": "Pnma", "cell": {"a": 11.462, "b": 3.944, "c": 12.003}, "sites": [["Y", "4c", 0.058, 0.25, 0.1164], ["Y", "4c", 0.1967, 0.25, 0.8055], ["Y", "4c", 0.3728, 0.25, 0.0557], ["Ir", "4c", 0.3046, 0.25, 0.4789], ["Ir", "4c", 0.4774, 0.25, 0.8137], ["Si", "4c", 0.1245, 0.25, 0.361]]}}, "values": {"formation_energy_eV_per_atom": -0.897, "energy_above_hull_meV_per_atom": 85, "cohesive_energy_eV_per_atom": 6.11, "band_gap_eV": 0.0, "states_at_fermi_level_per_eV_per_atom": 0.71, "unenhanced_sommerfeld_coefficient_mJ_per_K2_per_mol_of_atoms": 1.66, "density_g_per_cm3": 8.37, "volume_Å3_per_atom": 22.45, "magnetic_order": "none", "formation_energy_with_spin_orbit_eV_per_atom": -0.886, "band_gap_with_spin_orbit_eV": 0.0, "states_at_fermi_level_with_spin_orbit_per_eV_per_atom": 0.69, "dimensions_of_bonding": 3, "is_polar": false, "nearest_neighbours_Å": {"Ir–Si": 2.34, "Y–Ir": 2.84}, "neighbours": {"Y1": "5 Ir (2 at 3.01, 2 at 3.11 and 1 at 3.14 Å), 1 Si at 3.04 Å and 5 Y (2 at 3.63 and 3 at 3.66 Å)", "Y2": "4 Ir (2 at 2.84, 1 at 2.89 and 1 at 3.22 Å), 2 Si at 2.93 Å and 5 Y (1 at 3.62, 2 at 3.63 and 2 at 3.69 Å)", "Y3": "5 Ir (2 at 2.96, 2 at 3.05 and 1 at 3.13 Å), 3 Si at 3.05 Å and 6 Y at 3.62 to 3.74 Å", "Ir1": "1 Si at 2.49 Å and 7 Y at 2.84 to 3.14 Å", "Ir2": "2 Si at 2.34 Å (114° apart) and 7 Y at 2.89 to 3.22 Å", "Si": "3 Ir (2 at 2.34 and 1 at 2.49 Å) and 6 Y (2 at 2.93, 1 at 3.04 and 3 at 3.05 Å)"}, "shortest_distances_of_other_pairs_Å": {"Ir–Ir": 3.91, "Si–Si": 3.91}, "lowest_mixture_of_other_formulas": [{"formula": "Y3Ir2Si2", "space_group": "Cmcm", "share_of_atoms": 0.449, "formation_energy_eV_per_atom": -1.074, "structure_is_by_analogy": true}, {"formula": "Y5Ir3", "space_group": "P4/ncc", "share_of_atoms": 0.41, "formation_energy_eV_per_atom": -0.832, "structure_is_from": "the Materials Project"}, {"formula": "Y4Ir4Si3", "space_group": "C2/c", "share_of_atoms": 0.141, "formation_energy_eV_per_atom": -1.129, "structure_is_by_analogy": true}], "energy_above_that_mixture_meV_per_atom": 85}, "notes_on_the_results": {"notes": ["No lower state came from starting with parallel or opposed spins."]}, "run_times": {"relaxation_and_ground_state": ["The learned potential PET-MAD, first guess at the structure, which DFT may not use (24 atoms): 13 s on 4 vCPUs (Intel Xeon).", "Our DFT code, r²SCAN single point (24 atoms, 20 k-points, spin-polarised): 55 s on 4 vCPUs (Intel Xeon).", "Our DFT code, r²SCAN single point, 13 runs: from 8 s (24 atoms, 81 k-points, spin-polarised, light settings) to 63 s (48 atoms, 45 k-points, spin-polarised, light settings) on 16 vCPUs, summing to 7.0 min.", "Our DFT code, r²SCAN relaxation (24 atoms, 84 k-points, 8 steps): 57 s on 16 vCPUs (Intel Xeon).", "Our DFT code, r²SCAN single point with band energies (24 atoms, 90 k-points, bands at 87 k-points): 60 s on 16 vCPUs (Intel Xeon).", "Our DFT code, r²SCAN single point with density of states (24 atoms, 48 k-points, 384-point k-mesh for the density of states): 28 s on 16 vCPUs (Intel Xeon).", "Our DFT code, r²SCAN+SOC single point with density of states (24 atoms, 48 k-points, 384-point k-mesh for the density of states): 2.4 min on 16 vCPUs (Intel Xeon).", "Together these used 3.2 vCPU-hours."]}}